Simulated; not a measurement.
{"formula": "Cs3KCu2P2", "space_group": "Pm", "property": "effective masses", "method": {"name": "r²SCAN+rVV10 without spin–orbit coupling or phonons, as the bare bands' conductivity masses, averaged over each edge's carriers at 300 K", "program": "The DFT code and BoltzTraP2 26.3.1", "known_error": "In our tests against HSE06 with spin–orbit coupling, r²SCAN's mean masses were 8% off for the electrons of 12 semiconductors and 13% off for the holes of nine, which were mostly too light."}, "notes": ["A carrier's mass is the harmonic mean over directions.", "The distance to the next band is the least at one k-point, among the states within 0.1 eV of the edge.", "Coordinates of k are in the reciprocal axes of the conventional cell."], "caution": "The crystal's structure or ground state is in some doubt; see the notes after the results.", "values": {"electron_mass_mₑ": 0.41, "electron_masses_by_direction_mₑ": {"along b": 0.32, "along [101]": 0.44, "at 6° from [10−1]": 0.54}, "electron_density_of_states_mass_mₑ": 0.41, "effective_density_of_conduction_states_at_300_K_per_cm3": 6.5e+18, "conduction_bottom_at": "zone-boundary point k = (0, 0, 0.5)", "distance_to_the_next_conduction_band_eV": 0.55, "hole_mass_mₑ": 1.6, "hole_masses_by_direction_mₑ": {"at 7° from [101]": 4.8, "across that direction": 1.2}, "hole_density_of_states_mass_mₑ": 1.7, "effective_density_of_valence_states_at_300_K_per_cm3": 5.6e+19, "valence_top_at": "Γ", "distance_to_the_next_valence_band_eV": 0.59}, "structure": {"cell": {"a": 6.188, "b": 6.039, "c": 6.971, "beta": 110.73}, "sites": [["Cs", "1a", 0, 0, 0], ["Cs", "1a", 0.3566, 0, 0.6801], ["Cs", "1b", 0.1039, 0.5, 0.3447], ["K", "1b", 0.7621, 0.5, 0.6584], ["Cu", "2c", 0.5543, 0.2451, 0.1825], ["P", "1a", 0.752, 0, 0.4148], ["P", "1b", 0.3843, 0.5, 0.9474]], "relaxed_in": "r²SCAN+rVV10", "starting_structure": "a calculated one from the Open Quantum Materials Database"}, "ground_state": {"method": "r²SCAN+rVV10", "program": "dft", "energy_above_hull_meV_per_atom": 13, "magnetic_order": "none"}, "notes_on_the_results": {"notes": ["The remaining notes are on the crystal's structure and ground state.", "The crystal's relaxation moved far from the starting structure.", "At its size, the gap in r²SCAN+rVV10 is typically 20 to 40% too narrow, by our tests, and can be under half the real one."]}, "run_times": {"this_property": ["r²SCAN+rVV10 single point with band energies, 5 runs (8 atoms, 36 k-points): from 8 s (bands at 194 k-points) to 32 s (bands at 320 k-points) on 16 vCPUs, summing to 1.7 min.", "BoltzTraP2, band interpolation and Boltzmann transport (8 atoms, 2 bands, 499 irreducible k-points): 6 s on 4 vCPUs (AMD EPYC).", "Together these used 27 vCPU-minutes."]}}